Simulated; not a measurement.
{"formula": "PbS", "space_group": "Cmcm", "property": "dielectric response", "method": {"name": "r²SCAN perturbation theory for the field, and r²SCAN+rVV10 finite displacements for the vibrations, at 0 K", "program": "dft", "known_error": "In our tests of r²SCAN on salts of Pb or Bi, without spin–orbit coupling, the electronic permittivity was typically 26% too low where it was over 10 (6 crystals)."}, "notes": ["The indices and the reflectance, at normal incidence, hold well below the gap and above the vibrations, and the polarisability is by Clausius and Mossotti's relation. A single permittivity is a mean over directions, and the single index and the reflectance follow from the mean electronic permittivity. The principal indices are listed lowest first, and the birefringence is their spread.", "Tensors have x along a and y in the plane of a and b, and a Born tensor is that of the atom at its site's listed position, with a row for each direction of the field.", "The listed frequencies are harmonic, at Γ and transverse, with each degenerate set given once. Stability away from Γ wasn't calculated.", "The remaining notes are on the crystal's structure and ground state.", "Without spin–orbit coupling, the gap in r²SCAN+rVV10 of a compound of Pb, Bi or Po can be far wider than the real one, as it is in PbTe and Bi₂Te₃.", "With spin–orbit coupling a gap in r²SCAN+rVV10 is usually too narrow, so it needn't be nearer the real one than the gap without."], "caution": "Some of these results are doubtful; see the notes after them.", "structure": {"cell": {"a": 4.13, "b": 11.734, "c": 4.258}, "sites": [["Pb", "4c", 0, 0.1276, 0.25], ["S", "4c", 0, 0.3562, 0.25]], "relaxed_in": "r²SCAN+rVV10", "starting_structure": "a calculated one from the Materials Project"}, "values": {"static_permittivity": null, "electronic_permittivity": 12.1, "ionic_permittivity": null, "refractive_index": 3.48, "principal_refractive_indices": [3.07, 3.595, 3.732], "birefringence": 0.662, "reflectance_below_the_gap": 0.306, "electronic_polarisability_Å3_per_formula_unit": 9.7, "static_permittivity_tensor": null, "electronic_permittivity_tensor": [[12.9, 0, 0], [0, 9.43, 0], [0, 0, 13.9]], "born_charges_e": [{"site": "Pb", "mean": 4.01, "tensor": [[4.42, 0, 0], [0, 2.91, 0], [0, 0, 4.68]]}, {"site": "S", "mean": -4.01, "tensor": [[-4.42, 0, 0], [0, -2.91, 0], [0, 0, -4.68]]}], "infrared_active_frequencies_cm-1": [26, 62, 203], "permittivity_that_each_adds": null, "other_optical_frequencies_cm-1": [27, 43, 77, 152, 156, 218], "highest_polar_longitudinal_frequency_cm-1": 269}, "measured": ["Measured on PbS (Fm-3m): electronic permittivity 17 (infrared refractive index).", "Measured on PbS (NaCl type, Fm-3m): electronic permittivity 18.4 (77 K).", "Measured on PbS (Fm-3m): electronic permittivity 17.2 (298 K).", "Measured on PbS (Fm-3m): highest zone-centre phonon 65.04 cm⁻¹ (300 K, zone-centre TO phonon).", "Measured on PbS (Fm-3m): highest zone-centre phonon 65 cm⁻¹ (at 300 K).", "Measured on PbS (rock salt, Fm-3m): refractive index 4.1 (300 K).", "Measured on PbS (Fm-3m): refractive index 4.1.", "Measured on PbS (Fm-3m): zone-centre LO phonon 212 cm⁻¹ (single crystal, 298 K, infrared reflectivity oscillator fit)."], "ground_state": {"method": "r²SCAN+rVV10", "program": "dft", "energy_above_hull_meV_per_atom": 19, "magnetic_order": "none"}, "notes_on_the_results": {"notes": ["Light that passes straight through the layers has indices of 3.595 and 3.732, which differ by 0.137.", "The static permittivity is too unsure to count as a result. A polar vibration, at 26 cm⁻¹, is too near zero to tell whether the crystal would distort, since for such a vibration a real frequency under 27 cm⁻¹ can't be told from an imaginary one. As calculated, the static permittivity would be 191 along a, 16.5 along b and 1161 along c, with a mean of 456. The polar vibrations' mean frequency, weighted by what each adds and taken over inverse squares, is only roughly 27 cm⁻¹.", "The lowest optical vibration's kinetic energy is 87% S and 13% Pb, and the highest one's 92% S.", "With so narrow a gap the electronic permittivity can be far off.", "The structure's symmetry forbids piezoelectricity.", "The remaining notes are on the crystal's structure and ground state.", "The crystal lies 19 meV per atom above another structure of this formula, a measured one (COD 9013402) in space group Fm-3m."]}, "run_times": {"this_property": ["r²SCAN+rVV10 finite-difference Γ-point phonons with their ground state, 2 runs (4 atoms): 35 s (864 k-points) and 43 s (216 k-points) on 16 vCPUs (AMD EPYC).", "r²SCAN DFPT permittivity and Born charges with their ground state (4 atoms, 216 k-points, 1,120-point k-mesh for the field's response in a reduced basis): 98 s on 4 vCPUs (AMD EPYC).", "Together these used 27 vCPU-minutes."]}}